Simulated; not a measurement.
{"step": "Ru(chd)(CO)3* → Ru(CO)3* + chd*", "abbreviations": {"chd": "1,3-cyclohexadiene, C6H8"}, "face": "Ru(10-11)", "about": "Part of a network of reactions for the thermal atomic layer deposition of Ru on itself. The slab was cut from the crystal at rev-vdW-DF2's lattice (a = 2.711, c = 4.276 Å), and is 6.5 Å thick, with its lowest 50% of atoms held. In rev-vdW-DF2 its surface energy is 10% above that of the lowest face that was tried, (0001). In rev-vdW-DF2's tests of this slab with Cl, CO and an adatom, a finer k-mesh than the energies' moved an energy of adsorption by up to 0.02 eV (1.0%), a wider cell (where the site was the same) by 0.008 eV (0.4%), and more held layers by 0.09 eV (4.8%), where the percentages are of those energies' mean size.", "method": "Plane-wave PAW DFT in our DFT code. rev-vdW-DF2 made the structures and vibrations, from starts that learned potentials proposed, and r²SCAN+rVV10, optB88-vdW and RPBE are single points on those structures. optB88-vdW is close kin to rev-vdW-DF2, so their agreement shows little, and RPBE has no dispersion, so it binds large fragments too weakly. A star marks what is adsorbed. Each fragment is alone in its cell on a clean face, where a film that grows is crowded and rough. Energies are electronic, with no zero-point energy unless they say so. The slab is Ru96, with its lowest 48 atoms held, in a cell of 1.59 nm² by 25 Å, with a dipole correction. Its k-mesh is 2×2 shifted for structures and 2×2 shifted for energies, which are extrapolated from a Gaussian smearing of 0.2 eV. Each energy had a search for lower electronic states. rev-vdW-DF2's also tested for a magnet, and the other methods have spin only where it found one. Wavenumbers are with the slab held still, so by the reduced mass the stretch of a bond to one of its atoms is too low, by up to about half where that atom is much the lighter. Reactants and products are each at their lowest found, and apart, from runs that aren't among those timed here. For a metal complex that any cycle doses, a whole silane, H2, O2, O3 and N2O, that is only among the forms in which it lands from the gas. Free molecules and solids were relaxed in rev-vdW-DF2 too, in cells and meshes of their own, and each method has one cutoff for them and the slab. Atoms count as bonded within 1.22 times the sum of their covalent radii plus 0.1 Å, and hollows of different stacking aren't told apart.", "search": "The learned potential PET-MAD began 32 scans, and refined the lowest, which it also tried at 24 other places. Another learned potential climbed from 32 copies of the lowest tops. DFT tried 3 of the lowest paths, and a lower one may exist. Moves between sites and conformers are taken to be faster than the step. One calculator jumped between all these structures, which is the likely cause of any warning on its trajectory's energy.", "known_errors": ["Against 15 barriers of small molecules on Ru, Rh, Ir and NiAl, derived from measurements (three are those of functionals that match molecular beams, one of them RPBE), the mean absolute error was 0.41 eV (46% of the mean size) in rev-vdW-DF2, 0.50 (55%) in r²SCAN+rVV10, 0.35 (39%) in optB88-vdW and 0.16 (18%) in RPBE. On average rev-vdW-DF2 put the 7 from the gas 0.56 eV (77%) too low, the 5 splittings on the surface 0.29 eV (31%) too low and the 3 recombinations 0.28 eV (22%) too high. In rev-vdW-DF2, 29 differences between them of over 0.2 eV (0.87 on average) were 58% off, and 86% had the right sign. So rev-vdW-DF2 missed our pass mark (0.2 eV and 25%, with differences under 50% off and 85% right in sign). RPBE met it. Trends between faces are barely tested. No measured case had a halogen, a precursor or a large ligand, or was on Mo or a silicide.", "In all 26 whole reactions that were checked against tabulated enthalpies (of metal halides, carbonyls and RuO₄), all four methods put the way from the gaseous precursor to the film too far uphill, by a mean 1.6 to 1.9 eV a molecule (47% to 57% of the mean size). Their spread doesn't show this error, and how it's shared among the steps is unknown.", "A random 162 steps were searched again on PET-MAD alone, about three times as hard and from another seed. In rev-vdW-DF2 its top was over 0.1 eV lower (about 14% of a typical barrier) in 24, and that much higher in 11. Only 10 of the lower ones were converged saddles that lead to the products, and those were at most 0.5 eV lower.", "As a test of the program alone, VASP made r²SCAN+rVV10 single points on the same structures for 1099 steps of smaller fragments without spin. Its barriers differed from our DFT code's by a mean 0.004 eV (0.6% of their mean size), and by at most 0.03."], "outcome": "The top is a saddle that was converged on DFT's forces, with a negative curvature along its mode. DFT relaxations from its two sides gave the structures before and after it. Those could stop at 0.05 eV/Å, so either may be a shelf and no true minimum. The Ru–C distance is already 2.65 Å in the minimum before this saddle, which is past what counts as a bond. ", "top_above_the_reactants_eV": {"r²SCAN+rVV10": 0.29, "optB88-vdW": 0.21, "RPBE": 0.16}, "top_above_the_free_molecule_eV": {"rev-vdW-DF2": -4.2, "r²SCAN+rVV10": -4.93, "optB88-vdW": -3.97, "RPBE": -1.41, "range": "3.52 eV, 97% of their mean size (0.96 eV without RPBE)", "signs": "agree"}, "reaction_energy_eV": {"rev-vdW-DF2": -0.37, "r²SCAN+rVV10": -0.4, "optB88-vdW": -0.3, "RPBE": -0.23, "range": "0.17 eV, 52% of their mean size (0.10 eV without RPBE)", "signs": "agree"}, "rates": {"about": "By transition-state theory, at kT/h over the highest in free energy of the top and the two sides, with no tunnelling, diffusion or count of equivalent paths. Where two fragments meet, a constant is per site, and is to be multiplied by both coverages. The adsorbate's atoms vibrate harmonically on a rigid slab, with imaginary modes and those under 50 cm⁻¹ raised to that, which understates the entropy of what is loosely bound.", "°C": [200, 300, 400], "forward": {"rev-vdW-DF2_zero_point_change_to_the_top_eV": -0.01, "rev-vdW-DF2_prefactor_over_the_top_at_300_°C_per_s": "3.5e+12", "log10_rate_constant_per_s": {"rev-vdW-DF2": [9.7, 10.2, 10.6], "r²SCAN+rVV10": [9.6, 10.1, 10.5], "optB88-vdW": [10.5, 10.9, 11.1], "RPBE": [10.9, 11.2, 11.4], "range": [1.3, 1.1, 0.9], "range_without_RPBE": [0.9, 0.8, 0.6]}}, "backward": {"rev-vdW-DF2_zero_point_change_to_the_top_eV": 0.05, "rev-vdW-DF2_prefactor_over_the_top_at_300_°C_per_s": "7.5e+12", "log10_rate_constant_per_s": {"rev-vdW-DF2": [5.3, 6.7, 7.6], "r²SCAN+rVV10": [5.0, 6.4, 7.3], "optB88-vdW": [6.9, 8.0, 8.7], "RPBE": [8.1, 9.0, 9.5], "range": [3.1, 2.6, 2.2], "range_without_RPBE": [1.9, 1.6, 1.4]}}, "from_the_gas": {"about": "Of an ideal gas that is trapped at every collision, and then either leaves or takes this step, on 15 sites a nm².", "collisions_per_site_and_s_at_10_Pa": [5000.0, 4500.0, 4200.0], "log10_chance_per_collision": {"rev-vdW-DF2": [0.0, 0.0, 0.0], "r²SCAN+rVV10": [0.0, 0.0, 0.0], "optB88-vdW": [0.0, 0.0, 0.0], "RPBE": [0.0, 0.0, 0.0], "range": [0.0, 0.0, 0.0], "range_without_RPBE": [0.0, 0.0, 0.0]}}}, "in_rev-vdW-DF2": {"apart": {"Ru(chd)(CO)3*": "Ru to 4 Ru; C to 1 Ru; C to 2 Ru (×3); H to 1 Ru; O to 1 Ru; O to 2 Ru", "Ru(CO)3*": "Ru to 4 Ru; C to 4 Ru; C to 2 Ru; O to 2 Ru", "chd*": "C to 2 Ru (×2); H to 1 Ru (×2); C to 1 Ru (×2)"}, "along_the_path": {"before": {"eV_against_the_top_on_the_structures_mesh": -0.01, "parting_Ru1–C4_Å": 2.65, "bonded": "Ru to 3 Ru; C to 1 Ru (×6); H to 1 Ru; O to 1 Ru (×2)"}, "top": {"eV_against_the_top_on_the_structures_mesh": 0.0, "parting_Ru1–C4_Å": 2.75, "bonded": "Ru to 3 Ru; C to 1 Ru (×4); H to 1 Ru; C to 3 Ru; O to 1 Ru (×2); C to 2 Ru"}, "after": {"eV_against_the_top_on_the_structures_mesh": -0.03, "parting_Ru1–C4_Å": 2.86, "bonded": "Ru to 3 Ru; C to 1 Ru (×4); H to 1 Ru; C to 3 Ru (×2); O to 1 Ru (×2)"}}, "at_the_top": {"bonds_to_the_slab_Å": {"Ru1–Ru(s)": [2.73, 2.73, 3.12], "C2–Ru(s)": [2.22], "C4–Ru(s)": [2.15], "C6–Ru(s)": [2.21], "H9–Ru(s)": [1.86], "C14–Ru(s)": [2.19], "C16–Ru(s)": [2.09, 2.46, 2.47], "O17–Ru(s)": [2.21], "C20–Ru(s)": [2.02, 2.5], "O21–Ru(s)": [2.2]}, "own_bonds_Å": {"C2–C4": 1.47, "C4–C6": 1.44, "C6–C8": 1.51, "C8–H9": 1.17, "C8–C11": 1.53, "C2–C14": 1.43, "C11–C14": 1.51, "Ru1–C16": 1.95, "C16–O17": 1.24, "Ru1–C18": 1.89, "C18–O19": 1.16, "Ru1–C20": 1.95, "C20–O21": 1.25}, "bader_charge_e": -1.18, "bader_charges_e": {"Ru1": 0.54, "C2": -0.11, "C4": -0.15, "C6": -0.12, "C8": -0.01, "C11": 0.06, "C14": -0.11, "C16": 0.47, "O17": -1.08, "C18": 0.88, "O19": -1.11, "C20": 0.48, "O21": -1.09}, "work_function_eV": {"clean": 5.2, "with_it": 5.0}, "d_band_centre_of_the_bonded_atoms_when_clean_eV": -1.38, "largest_move_of_a_slab_atom_Å": 0.25, "wavenumbers_cm-1": "22 52 61 78 94 108 118 123 139 148 202 253 257 275 299 330 352 371 383 408 437 439 467 475 506 509 519 544 616 695 794 797 821 849 861 881 958 973 1004 1059 1090 1099 1111 1187 1234 1268 1313 1330 1366 1391 1419 1438 1456 1495 1960 2167 2561 2882 2929 2940 2994 3008 3053", "structure_Å": "Ru1 0.00 0.00 2.01; C2 1.06 3.63 2.09; H3 2.05 3.19 2.26; C4 -0.10 2.75 2.20; H5 0.09 1.84 2.84; C6 -1.44 3.27 2.20; H7 -2.20 2.63 2.65; C8 -1.66 4.75 2.38; H9 -2.18 5.34 1.50; H10 -2.49 4.90 3.09; C11 -0.43 5.53 2.84; H12 -0.57 6.61 2.64; H13 -0.35 5.43 3.94; C14 0.87 5.04 2.24; H15 1.75 5.62 2.54; C16 1.88 0.25 1.58; O17 3.00 0.42 2.11; C18 -0.04 -0.37 3.87; O19 -0.02 -0.65 4.99; C20 -0.16 -1.89 1.58; O21 -0.08 -3.04 2.08; Ru(s) 1.19 0.82 -0.30; Ru(s) -0.65 -1.33 -0.29; Ru(s) -0.90 2.40 0.23; Ru(s) 0.94 4.62 0.10; Ru(s) -1.71 4.94 -0.26; Ru(s) 3.81 0.43 0.05; Ru(s) 2.00 -1.68 0.06; Ru(s) 0.25 -3.82 0.05"}}, "notes": ["Whatever has over nine atoms other than H is in a wider cell than the rest. Each energy is taken against its own cell's clean slab."], "doubts": ["Some of these results are doubtful; see the notes after them."], "notes_on_the_results": {"doubts": ["Ru(CO)3* has a ligand that touches its Ru only by another atom than the usual C, which is 2.82 Å away.", "On a rigid slab the saddle has no imaginary mode, so its lowest one is left out of the rates."]}, "run_times": ["a search for a fragment's poses with the learned potential PET-MAD (117 atoms): 1,388 s on 16 vCPUs (Intel Xeon).", "a search for a step's saddles with the learned potential PET-MAD (117 atoms): 1,778 s on 16 vCPUs (Intel Xeon).", "rev-vdW-DF2 search for a saddle and its ends in our DFT code, with the learned potential PET-MAD choosing the steps, 4 runs (117 atoms): 861 to 6,251 s each on 16 vCPUs (AMD EPYC, Intel Xeon).", "rev-vdW-DF2 relaxation of a slab in our DFT code (96 atoms): 107 s on 16 vCPUs (Intel Xeon).", "rev-vdW-DF2 single point on a slab in our DFT code, with a search for lower electronic states, 3 runs (96 to 117 atoms): 45 to 873 s each on 16 vCPUs (AMD EPYC, Intel Xeon).", "r²SCAN+rVV10 single point on a slab in our DFT code, with a search for lower electronic states, 2 runs (96 to 117 atoms): 422 to 945 s each on 16 vCPUs (Intel Xeon).", "optB88-vdW single point on a slab in our DFT code, with a search for lower electronic states, 2 runs (96 to 117 atoms): 58 to 128 s each on 16 vCPUs (AMD EPYC, Intel Xeon).", "RPBE single point on a slab in our DFT code, with a search for lower electronic states, 2 runs (96 to 117 atoms): 39 to 99 s each on 16 vCPUs (AMD EPYC, Intel Xeon).", "searches for saddles and their ends with a learned potential, and not DFT (117 atoms): 43 s on one shared H100.", "rev-vdW-DF2 force constants of an adsorbate by finite differences in our DFT code, 4 runs (117 atoms): 1,180 to 5,145 s each on 16 vCPUs (AMD EPYC, Intel Xeon)."]}